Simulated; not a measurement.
{"material": "amorphous Sn₆₇Zr₂₀Ga₈W₅ oxide", "family": "amorphous oxide semiconductors", "design": {"base": "Sn", "second": "Ga", "second_percent": 8, "third": "Zr", "third_percent": 20, "fourth": "W", "fourth_percent": 5}, "nominal_atomic_percent": {"Ga": 2.66, "O": 66.78, "Sn": 22.26, "W": 1.66, "Zr": 6.64}, "method": "One cell of this glass, which learned potentials quenched from the melt and DFT then relaxed. One cell's values scatter about the glass's. Springs kept the hot anions from pairing. So fast a quench leaves more disorder than a real glass has, and the composition may really crystallise or unmix. VASP then calculated the cells in r²SCAN+rVV10 at one k-point, without spin. A cell counts as relaxed if no force is over 0.15 eV/Å. A learned potential proposes how the ions follow a strain or a field, and directions in which it slides are pinned. That can leave one cell's modulus a fifth too high. The moduli are Voigt's averages, an upper bound. Neighbours are counted within 1.32 times the cation's usual distance to its three nearest anions, and their means are over the cations. The mean bond length averages each kind of bond's median. The formation energy is from the elements' crystals and molecules, whose runs had their own cutoff and k-meshes, with no correction. The electrons' responses are plain r²SCAN's. ε∞ is from our DFT code, by perturbation theory on a 3×3×3 mesh, with the cells as VASP had relaxed them. The ions' part of κ is VASP's, with Born charges from a finite field at one k-point. The spectrum is VASP's, of independent electrons on a 3×3×3 mesh, with the empty bands raised by HSE06's shift. Tauc's line is fitted where α is 30,000 to 200,000 per cm, and no gap is given where it ends well below the cells' lowest transitions. The index is at 633 nm, from our DFT code's ε∞, with that spectrum's dispersion.", "check_against_measurements": {"summary": "Against measurements on dense films and bulk glasses of oxides and oxynitrides, this method's mean error, and its root-mean-square error in a change, were: density 1% low and 5% (45 cases); Young's modulus 18% low and 21% (29 cases); index 1% high and 3% (34 cases); dielectric constant κ 3% low and 37% (76 cases); Tauc gap 13% low and 23% (31 cases, and 1 with no value). Over amorphous materials of all sorts, they were 1% high and 2% for 50 bond lengths, and 1% high and 13% for 53 coordination numbers. No formation energy or thermal conductivity was compared. Those cases had ε∞ from VASP's finite field at one k-point, so the index and κ with our DFT code's ε∞ haven't been compared with measurements.", "properties": {"density": {"bar": "met", "least_change_taken_as_resolved": "12%"}, "Young's modulus": {"bar": "missed, with an error in a change of 21% (23% among films), against a bar of 11% and 64% for predicting no change", "least_change_taken_as_resolved": "26%"}, "refractive index": {"bar": "missed, with an error in a change of 4.1% among films, against a bar of 3.5% and 19% for predicting no change", "least_change_taken_as_resolved": "7%"}, "dielectric constant κ": {"bar": "missed, with an error in a change of 37% (45% among films), against a bar of 15% and 90% for predicting no change", "least_change_taken_as_resolved": "57%"}, "mean bond length": {"bar": "missed, with an error in a change of 2.7% among films, against a bar of 2% and 22% for predicting no change", "least_change_taken_as_resolved": "4%"}, "mean coordination number": {"bar": "missed, with an error in a change of 13% (15% among films), against a bar of 10% and 69% for predicting no change", "least_change_taken_as_resolved": "17%"}}}, "atoms_in_the_cell": {"Ga": 4, "O": 65, "Sn": 22, "W": 1, "Zr": 6}, "density_g_per_cm3": 6.404, "youngs_modulus_gpa": 121.894, "mean_coordination": 5.818, "mean_bond_length_angstrom": 2.071, "formation_energy_ev_per_atom": -2.126, "static_dielectric_constant": 16.791, "refractive_index": 2.122, "tauc_gap_ev": 3.308, "bulk_modulus_gpa": 112.396, "shear_modulus_gpa": 46.198, "electronic_dielectric_constant": 4.334, "hse06_gap_between_levels_at_gamma_ev": 3.102, "failures": [], "structure_from_the_learned_potential": {"cubic_cell_side_angstrom": 10.662, "positions_angstrom": {"Ga": [[6.5, 5.486, 5.242], [9.752, 9.409, 7.144], [9.082, 6.585, 4.797], [1.33, 7.158, 3.052]], "O": [[8.068, 5.135, 4.085], [2.536, 8.581, 2.6], [5.681, 7.638, 7.97], [0.418, 4.208, 2.168], [7.286, 7.076, 2.216], [4.49, 5.256, 7.008], [3.24, 3.93, 1.841], [0.447, 2.611, 4.462], [3.559, 8.23, 6.319], [1.527, 7.471, 4.921], [9.118, 7.48, 6.519], [3.38, 3.171, 8.084], [4.677, 6.994, 1.668], [10.03, 4.15, 7.861], [6.033, 1.115, 2.133], [5.827, 10.063, 6.957], [8.259, 10.154, 5.934], [6.047, 4.303, 2.315], [3.745, 1.319, 6.276], [5.941, 2.432, 7.466], [0.626, 8.213, 7.412], [1.243, 1.79, 1.948], [9.316, 6.146, 1.015], [8.092, 9.195, 3.363], [0.226, 6.6, 9.382], [6.227, 1.124, 4.788], [5.945, 3.699, 5.0], [4.12, 0.169, 9.175], [1.924, 5.865, 7.305], [10.346, 5.328, 5.57], [7.526, 6.86, 9.65], [2.123, 4.495, 10.174], [10.199, 3.551, 10.504], [4.847, 6.062, 4.445], [0.639, 1.943, 7.272], [10.553, 9.862, 2.621], [2.363, 10.549, 4.287], [2.747, 4.117, 5.416], [9.956, 8.782, 0.068], [1.592, 1.718, 9.722], [7.115, 4.33, 9.625], [8.193, 9.16, 8.277], [2.278, 10.046, 7.626], [7.081, 7.323, 5.062], [5.033, 9.49, 3.795], [3.388, 0.848, 1.428], [8.832, 1.453, 3.081], [3.038, 7.869, 9.354], [8.499, 2.294, 5.564], [8.348, 1.723, 8.327], [1.498, 6.842, 1.123], [9.543, 1.153, 0.09], [1.916, 9.609, 0.294], [0.008, 10.078, 5.604], [8.174, 3.314, 1.735], [4.826, 2.47, 10.439], [7.623, 9.333, 0.901], [10.36, 10.359, 8.722], [3.737, 2.328, 3.811], [6.784, 0.639, 10.009], [4.94, 9.221, 0.766], [2.467, 5.671, 3.499], [4.802, 5.694, 9.674], [7.136, 5.548, 7.098], [10.1, 7.222, 3.326]], "Sn": [[5.078, 0.489, 0.409], [7.069, 8.456, 6.689], [9.12, 8.192, 1.802], [10.168, 3.274, 6.039], [10.565, 6.162, 7.442], [6.625, 2.498, 9.328], [0.4, 5.318, 0.355], [7.865, 5.228, 2.039], [9.342, 10.525, 4.133], [4.388, 5.337, 2.63], [4.224, 9.12, 8.05], [9.99, 2.465, 1.651], [3.237, 8.044, 0.741], [7.19, 1.121, 6.569], [4.415, 3.269, 6.237], [2.566, 1.323, 7.978], [4.297, 0.537, 4.416], [1.824, 9.224, 5.79], [8.568, 10.181, 10.001], [1.772, 10.445, 2.208], [3.189, 5.142, 8.633], [10.288, 2.165, 9.037]], "W": [[6.438, 5.895, 8.763]], "Zr": [[3.078, 6.205, 5.542], [0.873, 8.703, 9.454], [2.85, 2.621, 0.418], [6.858, 2.45, 3.291], [6.171, 8.741, 2.413], [1.99, 3.456, 3.585]]}}, "structure_relaxed_by_dft": {"cubic_cell_side_angstrom": 10.652, "positions_angstrom": {"Ga": [[6.502, 5.477, 5.244], [9.742, 9.416, 7.131], [9.077, 6.576, 4.77], [1.33, 7.156, 3.043]], "O": [[8.058, 5.124, 4.06], [2.534, 8.581, 2.588], [5.683, 7.631, 7.969], [0.394, 4.208, 2.17], [7.269, 7.058, 2.219], [4.493, 5.276, 7.017], [3.219, 3.925, 1.836], [0.44, 2.584, 4.452], [3.555, 8.218, 6.326], [1.525, 7.473, 4.914], [9.116, 7.474, 6.487], [3.377, 3.187, 8.1], [4.667, 6.98, 1.676], [10.021, 4.16, 7.852], [6.029, 1.068, 2.142], [5.813, 10.061, 6.954], [8.245, 10.154, 5.927], [6.027, 4.284, 2.31], [3.746, 1.324, 6.275], [5.935, 2.437, 7.484], [0.621, 8.212, 7.402], [1.245, 1.797, 1.94], [9.299, 6.14, 1.0], [8.087, 9.182, 3.361], [0.236, 6.594, 9.37], [6.225, 1.123, 4.791], [5.946, 3.688, 5.012], [4.119, 0.168, 9.166], [1.915, 5.859, 7.297], [10.355, 5.32, 5.541], [7.539, 6.862, 9.652], [2.117, 4.493, 10.164], [10.19, 3.529, 10.481], [4.84, 6.04, 4.444], [0.651, 1.952, 7.257], [10.546, 9.865, 2.614], [2.365, 10.541, 4.286], [2.743, 4.104, 5.423], [9.955, 8.78, 0.064], [1.592, 1.696, 9.707], [7.109, 4.339, 9.655], [8.184, 9.143, 8.271], [2.267, 10.042, 7.626], [7.052, 7.321, 5.054], [5.027, 9.468, 3.823], [3.389, 0.851, 1.428], [8.812, 1.46, 3.08], [3.034, 7.842, 9.332], [8.491, 2.303, 5.569], [8.344, 1.725, 8.328], [1.507, 6.821, 1.119], [9.537, 1.133, 0.107], [1.925, 9.6, 0.282], [0.01, 10.072, 5.584], [8.146, 3.294, 1.711], [4.831, 2.471, 10.438], [7.604, 9.312, 0.888], [10.344, 10.379, 8.707], [3.75, 2.338, 3.799], [6.781, 0.638, 10.004], [4.933, 9.203, 0.773], [2.451, 5.656, 3.506], [4.806, 5.689, 9.691], [7.153, 5.528, 7.103], [10.091, 7.225, 3.307]], "Sn": [[5.072, 0.48, 0.405], [7.064, 8.462, 6.674], [9.103, 8.179, 1.786], [10.162, 3.278, 6.031], [10.545, 6.154, 7.429], [6.633, 2.505, 9.341], [0.39, 5.304, 0.348], [7.84, 5.212, 2.006], [9.334, 10.521, 4.122], [4.373, 5.32, 2.632], [4.224, 9.114, 8.043], [9.976, 2.461, 1.648], [3.236, 8.024, 0.735], [7.183, 1.137, 6.57], [4.416, 3.278, 6.253], [2.568, 1.334, 7.962], [4.298, 0.544, 4.407], [1.824, 9.221, 5.785], [8.553, 10.166, 9.993], [1.774, 10.444, 2.194], [3.187, 5.175, 8.639], [10.287, 2.12, 9.031]], "W": [[6.44, 5.904, 8.762]], "Zr": [[3.071, 6.201, 5.538], [0.88, 8.695, 9.44], [2.858, 2.628, 0.397], [6.835, 2.443, 3.282], [6.167, 8.735, 2.424], [1.983, 3.449, 3.586]]}}, "run_times": ["r²SCAN response to a field in our DFT code, 4 runs (97 to 100 atoms): 28 to 32 s each on one H100."]}